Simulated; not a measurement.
{"material": "amorphous In₇₆Ga₁₂Sn₁₂ oxide", "family": "amorphous oxide semiconductors", "design": {"base": "In", "second": "Sn", "second_percent": 12, "third": "Ga", "third_percent": 12, "fourth": null, "fourth_percent": 0}, "nominal_atomic_percent": {"Ga": 4.69, "In": 29.69, "O": 60.94, "Sn": 4.69}, "method": "One cell of this glass, which learned potentials quenched from the melt and DFT then relaxed. One cell's values scatter about the glass's. Springs kept the hot anions from pairing. So fast a quench leaves more disorder than a real glass has, and the composition may really crystallise or unmix. VASP then calculated the cells in r²SCAN+rVV10 at one k-point, without spin. A cell counts as relaxed if no force is over 0.15 eV/Å. A learned potential proposes how the ions follow a strain or a field, and directions in which it slides are pinned. That can leave one cell's modulus a fifth too high. The moduli are Voigt's averages, an upper bound. Neighbours are counted within 1.32 times the cation's usual distance to its three nearest anions, and their means are over the cations. The mean bond length averages each kind of bond's median. The formation energy is from the elements' crystals and molecules, whose runs had their own cutoff and k-meshes, with no correction. The electrons' responses are plain r²SCAN's. The spectrum is of independent electrons on a finer mesh, with the empty bands raised by HSE06's shift. Tauc's line is fitted where α is 30,000 to 200,000 per cm, and no gap is given where it ends well below the cells' lowest transitions. The index is at 633 nm, from ε∞ in a finite field, with that spectrum's dispersion.", "check_against_measurements": {"summary": "Against measurements on dense films and bulk glasses of oxides and oxynitrides, this method's mean error, and its root-mean-square error in a change, were: density 1% low and 5% (45 cases); Young's modulus 18% low and 21% (29 cases); index 1% high and 3% (34 cases); dielectric constant κ 3% low and 37% (76 cases); Tauc gap 13% low and 23% (31 cases, and 1 with no value). Over amorphous materials of all sorts, they were 1% high and 2% for 50 bond lengths, and 1% high and 13% for 53 coordination numbers. No formation energy or thermal conductivity was compared.", "properties": {"density": {"bar": "met", "least_change_taken_as_resolved": "12%"}, "Young's modulus": {"bar": "missed, with an error in a change of 21% (23% among films), against a bar of 11% and 64% for predicting no change", "least_change_taken_as_resolved": "26%"}, "refractive index": {"bar": "missed, with an error in a change of 4.1% among films, against a bar of 3.5% and 19% for predicting no change", "least_change_taken_as_resolved": "7%"}, "dielectric constant κ": {"bar": "missed, with an error in a change of 37% (45% among films), against a bar of 15% and 90% for predicting no change", "least_change_taken_as_resolved": "57%"}, "mean bond length": {"bar": "missed, with an error in a change of 2.7% among films, against a bar of 2% and 22% for predicting no change", "least_change_taken_as_resolved": "4%"}, "mean coordination number": {"bar": "missed, with an error in a change of 13% (15% among films), against a bar of 10% and 69% for predicting no change", "least_change_taken_as_resolved": "17%"}}}, "atoms_in_the_cell": {"Ga": 5, "In": 29, "O": 61, "Sn": 5}, "density_g_per_cm3": 6.711, "youngs_modulus_gpa": 109.805, "mean_coordination": 5.59, "mean_bond_length_angstrom": 2.129, "formation_energy_ev_per_atom": -1.817, "bulk_modulus_gpa": 98.729, "shear_modulus_gpa": 41.762, "failures": [], "structure_from_the_learned_potential": {"cubic_cell_side_angstrom": 10.931, "positions_angstrom": {"Ga": [[6.926, 5.654, 4.672], [1.289, 6.448, 4.772], [6.858, 3.154, 3.133], [6.798, 5.855, 7.677], [2.404, 10.716, 4.808]], "In": [[1.644, 3.266, 5.714], [1.288, 1.847, 9.437], [0.369, 7.888, 10.917], [10.123, 0.662, 6.323], [3.198, 9.889, 10.661], [9.015, 6.078, 2.056], [8.014, 9.369, 7.21], [8.061, 7.474, 10.275], [1.211, 6.024, 8.074], [9.63, 4.613, 9.647], [4.646, 10.848, 2.746], [8.505, 9.764, 1.622], [9.657, 10.805, 9.474], [3.821, 0.437, 7.764], [1.058, 4.279, 1.185], [10.345, 9.123, 4.028], [9.782, 4.691, 6.693], [5.945, 7.824, 1.949], [1.298, 9.141, 7.477], [4.821, 8.191, 5.486], [4.198, 4.098, 8.308], [7.16, 2.275, 7.833], [4.169, 2.446, 0.203], [10.025, 3.379, 3.711], [4.045, 4.758, 3.003], [4.959, 8.333, 8.482], [2.68, 7.906, 2.516], [6.462, 0.243, 10.392], [9.411, 2.044, 1.053]], "O": [[8.082, 1.478, 5.964], [6.084, 4.143, 7.464], [1.552, 9.361, 1.037], [10.892, 2.19, 5.145], [8.853, 3.432, 8.048], [0.796, 3.987, 7.483], [0.366, 3.565, 10.342], [10.655, 4.966, 2.516], [5.219, 6.785, 7.063], [4.0, 7.863, 10.207], [0.815, 10.148, 5.54], [7.12, 7.962, 8.441], [5.981, 7.096, 4.021], [2.474, 0.409, 3.08], [2.503, 1.024, 0.345], [9.812, 6.384, 0.093], [8.605, 3.849, 0.473], [7.695, 0.167, 8.58], [10.292, 10.617, 2.56], [0.209, 4.938, 5.044], [10.857, 0.833, 10.908], [10.028, 9.623, 7.695], [1.374, 7.254, 6.403], [6.281, 2.495, 9.958], [8.274, 0.502, 0.374], [10.058, 6.095, 8.226], [5.689, 1.476, 4.015], [2.081, 10.689, 8.822], [0.301, 2.371, 2.134], [9.547, 9.037, 10.669], [7.945, 5.862, 6.179], [4.35, 6.435, 1.75], [3.128, 3.156, 3.967], [3.482, 3.956, 6.403], [5.139, 0.81, 0.972], [8.931, 10.035, 5.24], [4.208, 9.11, 1.651], [6.332, 9.701, 5.988], [5.778, 3.633, 1.712], [1.744, 6.499, 0.926], [6.769, 10.119, 3.035], [7.139, 6.234, 1.036], [5.75, 4.131, 4.415], [2.931, 1.193, 5.902], [3.622, 9.234, 7.054], [8.101, 4.744, 3.531], [4.867, 10.335, 9.335], [6.893, 8.954, 0.423], [8.923, 8.036, 2.788], [2.975, 6.313, 4.027], [4.978, 4.875, 10.189], [3.387, 2.302, 9.088], [7.543, 5.538, 9.408], [1.344, 7.884, 9.133], [5.374, 1.569, 6.89], [8.375, 2.121, 3.014], [2.726, 5.291, 9.196], [0.831, 7.767, 3.554], [3.106, 4.093, 1.072], [3.685, 9.428, 4.256], [10.645, 1.271, 8.213]], "Sn": [[1.051, 0.432, 1.662], [7.189, 0.162, 4.746], [4.544, 2.606, 5.357], [3.479, 6.041, 10.877], [6.722, 4.359, 0.011]]}}, "structure_relaxed_by_dft": {"cubic_cell_side_angstrom": 10.909, "positions_angstrom": {"Ga": [[6.933, 5.633, 4.667], [1.324, 6.436, 4.784], [6.842, 3.103, 3.119], [6.787, 5.844, 7.665], [2.392, 10.691, 4.807]], "In": [[1.644, 3.246, 5.717], [1.27, 1.877, 9.364], [0.363, 7.863, 0.014], [10.07, 0.658, 6.287], [3.15, 9.841, 10.605], [9.002, 6.053, 2.057], [7.983, 9.324, 7.183], [8.045, 7.467, 10.26], [1.208, 6.007, 8.08], [9.597, 4.608, 9.628], [4.614, 10.852, 2.717], [8.497, 9.772, 1.618], [9.635, 10.766, 9.447], [3.806, 0.44, 7.741], [1.08, 4.27, 1.19], [10.324, 9.085, 4.026], [9.775, 4.664, 6.673], [5.951, 7.851, 1.961], [1.274, 9.129, 7.474], [4.713, 8.082, 5.45], [4.193, 4.115, 8.302], [7.14, 2.265, 7.811], [4.164, 2.427, 0.203], [10.001, 3.352, 3.69], [4.068, 4.779, 3.004], [4.953, 8.336, 8.443], [2.688, 7.933, 2.523], [6.45, 0.239, 10.374], [9.431, 2.062, 0.999]], "O": [[8.044, 1.474, 5.921], [6.078, 4.123, 7.424], [1.538, 9.336, 1.06], [10.852, 2.193, 5.142], [8.835, 3.418, 8.027], [0.803, 3.938, 7.509], [0.313, 3.52, 10.361], [10.647, 4.947, 2.52], [5.171, 6.739, 7.063], [3.98, 7.851, 10.159], [0.79, 10.124, 5.525], [7.092, 7.922, 8.42], [5.99, 7.081, 4.014], [2.472, 0.437, 3.086], [2.556, 0.986, 0.362], [9.799, 6.359, 0.094], [8.575, 3.857, 0.49], [7.662, 0.152, 8.541], [10.289, 10.585, 2.56], [0.246, 4.919, 5.047], [10.877, 0.815, 10.859], [9.993, 9.56, 7.688], [1.378, 7.246, 6.42], [6.249, 2.522, 9.93], [8.286, 0.517, 0.334], [10.038, 6.081, 8.199], [5.671, 1.474, 4.006], [2.059, 10.68, 8.797], [0.324, 2.36, 2.128], [9.528, 9.015, 10.662], [7.956, 5.866, 6.175], [4.346, 6.458, 1.757], [3.125, 3.18, 3.956], [3.475, 3.975, 6.399], [5.237, 0.89, 1.024], [8.883, 9.987, 5.22], [4.206, 9.126, 1.609], [6.27, 9.629, 5.977], [5.756, 3.669, 1.723], [1.744, 6.487, 0.957], [6.738, 10.075, 3.017], [7.123, 6.244, 1.047], [5.75, 4.117, 4.415], [2.907, 1.212, 5.894], [3.584, 9.215, 7.022], [8.107, 4.706, 3.534], [4.847, 10.327, 9.318], [6.878, 8.969, 0.404], [8.913, 8.021, 2.766], [3.059, 6.37, 4.099], [4.997, 4.962, 10.131], [3.376, 2.302, 9.063], [7.541, 5.527, 9.394], [1.343, 7.877, 9.14], [5.366, 1.546, 6.858], [8.374, 2.088, 2.962], [2.678, 5.242, 9.23], [0.839, 7.734, 3.549], [3.125, 4.091, 1.059], [3.651, 9.39, 4.221], [10.609, 1.24, 8.172]], "Sn": [[1.063, 0.437, 1.653], [7.127, 0.116, 4.753], [4.543, 2.629, 5.355], [3.474, 6.047, 10.866], [6.698, 4.373, 0.019]]}}, "run_times": ["melt and quench on the learned potential PET-MAD-S 1.6 (with VASP's single points, to correct its pressure), 6 runs (97 to 100 atoms): 3,505 to 4,816 s each on 16 vCPUs (AMD EPYC).", "r²SCAN+rVV10 relaxation in VASP, 6 runs (97 to 100 atoms): 692 to 7,687 s each on 16 vCPUs (AMD EPYC, Intel Xeon).", "r²SCAN response to a field in VASP, 4 runs (97 to 100 atoms): 1,648 to 4,152 s each on 16 vCPUs (AMD EPYC, Intel Xeon).", "r²SCAN+rVV10 force constants in VASP, 4 runs (97 to 100 atoms): 1,669 to 2,087 s each on 16 vCPUs (AMD EPYC, Intel Xeon).", "r²SCAN+rVV10 elastic constants in VASP, 6 runs (97 to 100 atoms): 2,802 to 4,268 s each on 16 vCPUs (AMD EPYC, Intel Xeon).", "HSE06 levels in VASP, 4 runs (97 to 100 atoms): 242 to 394 s each on 16 vCPUs (AMD EPYC, Intel Xeon).", "r²SCAN optical spectrum in VASP, 4 runs (97 to 100 atoms): 1,180 to 2,365 s each on 16 vCPUs (AMD EPYC, Intel Xeon)."]}